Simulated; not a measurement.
{"material": "amorphous Hf₀.₆Zn₀.₄O₀.₉₇N₀.₄₂ on Si", "family": "amorphous insulators on silicon, germanium and other cubic channels", "design": {"channel": "Si", "host": "Hf", "guest": "Zn", "share": 0.4, "nitrogen": 0.3}, "what": "one periodic stack of amorphous Hf₀.₆Zn₀.₄O₀.₉₇N₀.₄₂ and Si(001), with two interfaces", "formula": "Hf32Zn21N26O62Si88", "method": "A stack is periodic, with two abrupt interfaces on Si(001), and has no native oxide, interlayer, hydrogen or fixed charge. The insulator has just enough extra anions to take the electrons of the faces' cut bonds. The insulator was melted and quenched between the faces by the learned potential PET-MAD, with every mass set to 25 u, under restraints that keep the channel whole, its back bonds free of anions, the anions apart and the film unpolarised. Then r²SCAN relaxed it for up to about eight steps at one k-point, with the channel's inner planes held, and lined up the two sides by the potentials at their atoms. The insulator's edges are medians over 6 cells of the glass alone, which PET-MAD quenched and r²SCAN relaxed. They are from PBE0 with 1/ε∞ of exact exchange, in one snapshot of PET-MAD's zero-point and 300 K vibrations. The channel's edges are HSE06's at r²SCAN's lattice, with the valence edge raised as spin–orbit coupling raises r²SCAN's. The code is our DFT code, but for the channel's lattice and spin–orbit shift and the glass's ε∞, which are VASP's.", "check_against_measurements": {"summary": "This method failed its check, against internal photoemission from one group on 12 channels and photoemission from seven groups on silicon. Between channels, a change in the insulator's conduction edge over the channel's valence edge was 0.68 eV off (root mean square), where 0.5 was allowed and predicting no change gives 0.70. A change of insulator was 0.69 eV off for electrons, against 0.64, and 0.87 for holes, against 0.92. Without silica, both were about twice as far off as predicting no change. Against internal photoemission, the conduction edges of insulators other than silica lay 0.5 eV too low on silicon, on average, and 0.5 eV too high on germanium. Barriers for holes were 0.7 eV too high on average, and Al₂O₃'s and HfO₂'s on silicon 0.9 to 2.3 eV too high. Nine of the alloy channels weren't compared, SiGe among them. The channel's gap, which the barrier for electrons subtracts, is unchecked, as are the density, the permittivity and the bonds.", "properties": {}}, "caveats": ["The potential feels no long-range field, and it sets where the ions near the interface end up, and so the interface's dipole. Melting eight pairs again in r²SCAN moved their mean barriers by up to 0.7 eV, and the standard errors leave that out.", "A stack has a gap if r²SCAN gives it over 0.3 eV at its one k-point. The others are averaged in, and the mean is unsound if they are the majority.", "By our own rule, a cell is partly crystallised if its cations' strongest Bragg peak is over half a perfect crystal's. Glassy ones have 0.15 to 0.4 of it, and some lie between.", "The hybrid's gaps of these glasses can miss those of real films by about 2 eV either way. Silica's is 9.9 eV against a measured 8.9 (Afanas'ev and Stesmans, 2000)."], "against_photoemission": "This very pair wasn't compared. In the check's HfO₂ on Si, the insulator's conduction edge over the channel's valence edge is 0.65 eV below the median of 3 series of measurements (whose values span 0.1 eV), and the barrier for holes is 1.12 eV above the median of 6 series of measurements (whose values span 0.6 eV). In the check's Hf₀.₇Si₀.₃O₂ on Si, the insulator's conduction edge over the channel's valence edge is 0.37 eV below the median of 2 series of measurements (whose values span 0.5 eV), and the barrier for holes is 1.20 eV above the median of 2 series of measurements (whose values span 0.6 eV). In the check's Hf₀.₉Si₀.₁O₂ on Si, the insulator's conduction edge over the channel's valence edge is 0.25 eV below one group's measured value, and the barrier for holes is 0.63 eV above one group's measured value. Nitrogen moves the valence edge, and this design may miss by another amount.", "this_stack": {"electron_barrier_ev": 0.393, "hole_barrier_ev": 2.352, "r2scan_gap_at_one_k_point_ev": 0.7}, "mean_of_all_stacks": {"electron_barrier_ev": 0.796, "hole_barrier_ev": 1.948, "percent_with_a_gap": 60.0}, "partly_crystallised": false, "strongest_bragg_peak_of_the_cations": 0.232, "mean_atom_of_the_channel_faces": {"bonds_to_insulator_anions": 1.938, "bonds_to_insulator_cations": 0.188, "bonds_along_the_face": 0.0, "share_with_under_four_bonds": 0.062}, "largest_force_left_ev_angstrom": 0.131, "quench_ps": 13.8, "structure_from_learned_potential": {"lattice_angstrom": [[10.88, 0.0, 0.0], [0.0, 10.88, 0.0], [0.0, 0.0, 31.797]], "sites_fractional": [["Si", 0.9708, 0.0018, 0.4308], ["Si", 0.2878, 0.2828, 0.4161], ["Si", 0.0369, 0.5087, 0.4348], ["Si", 0.2276, 0.726, 0.4294], ["Si", 0.5328, 0.0174, 0.4248], ["Si", 0.7312, 0.2311, 0.4348], ["Si", 0.4572, 0.4851, 0.4335], ["Si", 0.7631, 0.784, 0.429], ["Si", 0.1262, 0.3804, 0.3826], ["Si", 0.3803, 0.1175, 0.3845], ["Si", 0.118, 0.8792, 0.3908], ["Si", 0.3669, 0.6232, 0.3843], ["Si", 0.6213, 0.382, 0.3933], ["Si", 0.8649, 0.1317, 0.3848], ["Si", 0.6329, 0.8796, 0.3803], ["Si", 0.8786, 0.6218, 0.3936], ["Si", 0.9987, 0.25, 0.3427], ["Si", 0.2452, 0.9966, 0.3441], ["Si", 0.998, 0.749, 0.3459], ["Si", 0.2514, 0.5013, 0.3397], ["Si", 0.5043, 0.2565, 0.3446], ["Si", 0.754, 0.0049, 0.3394], ["Si", 0.4989, 0.7487, 0.3429], ["Si", 0.7492, 0.502, 0.3472], ["Si", 0.125, 0.125, 0.2994], ["Si", 0.375, 0.375, 0.2994], ["Si", 0.125, 0.625, 0.2994], ["Si", 0.375, 0.875, 0.2994], ["Si", 0.625, 0.125, 0.2994], ["Si", 0.875, 0.375, 0.2994], ["Si", 0.625, 0.625, 0.2994], ["Si", 0.875, 0.875, 0.2994], ["Si", 0.0, 0.0, 0.2566], ["Si", 0.25, 0.25, 0.2566], ["Si", 0.0, 0.5, 0.2566], ["Si", 0.25, 0.75, 0.2566], ["Si", 0.5, 0.0, 0.2566], ["Si", 0.75, 0.25, 0.2566], ["Si", 0.5, 0.5, 0.2566], ["Si", 0.75, 0.75, 0.2566], ["Si", 0.125, 0.375, 0.2138], ["Si", 0.375, 0.125, 0.2138], ["Si", 0.125, 0.875, 0.2138], ["Si", 0.375, 0.625, 0.2138], ["Si", 0.625, 0.375, 0.2138], ["Si", 0.875, 0.125, 0.2138], ["Si", 0.625, 0.875, 0.2138], ["Si", 0.875, 0.625, 0.2138], ["Si", 0.0, 0.25, 0.1711], ["Si", 0.25, 0.0, 0.1711], ["Si", 0.0, 0.75, 0.1711], ["Si", 0.25, 0.5, 0.1711], ["Si", 0.5, 0.25, 0.1711], ["Si", 0.75, 0.0, 0.1711], ["Si", 0.5, 0.75, 0.1711], ["Si", 0.75, 0.5, 0.1711], ["Si", 0.125, 0.125, 0.1283], ["Si", 0.375, 0.375, 0.1283], ["Si", 0.125, 0.625, 0.1283], ["Si", 0.375, 0.875, 0.1283], ["Si", 0.625, 0.125, 0.1283], ["Si", 0.875, 0.375, 0.1283], ["Si", 0.625, 0.625, 0.1283], ["Si", 0.875, 0.875, 0.1283], ["Si", 0.9973, 0.9996, 0.0831], ["Si", 0.2503, 0.2476, 0.0853], ["Si", 0.9969, 0.5057, 0.0868], ["Si", 0.2506, 0.7501, 0.086], ["Si", 0.4951, 0.0001, 0.0836], ["Si", 0.7544, 0.2423, 0.0851], ["Si", 0.5015, 0.4998, 0.0849], ["Si", 0.7464, 0.7521, 0.083], ["Si", 0.1242, 0.3794, 0.0472], ["Si", 0.3635, 0.1202, 0.0392], ["Si", 0.1231, 0.8693, 0.0425], ["Si", 0.3763, 0.6279, 0.043], ["Si", 0.6244, 0.3651, 0.0446], ["Si", 0.8732, 0.1195, 0.0367], ["Si", 0.6146, 0.8719, 0.0389], ["Si", 0.8741, 0.6252, 0.041], ["Si", 0.9895, 0.2784, 0.0023], ["Si", 0.2511, 0.9751, 0.995], ["Si", 0.026, 0.7229, 0.9982], ["Si", 0.2336, 0.5162, 0.0042], ["Si", 0.5112, 0.2303, 0.0003], ["Si", 0.7128, 0.0166, 0.9947], ["Si", 0.4669, 0.7665, 0.9936], ["Si", 0.7719, 0.4669, 0.0042], ["O", 0.5885, 0.6675, 0.5437], ["Hf", 0.2778, 0.5534, 0.5934], ["Zn", 0.176, 0.6393, 0.5106], ["Hf", 0.8549, 0.2229, 0.749], ["N", 0.2304, 0.734, 0.8853], ["O", 0.2302, 0.4681, 0.8841], ["N", 0.4971, 0.7116, 0.9438], ["O", 0.8608, 0.6748, 0.8042], ["Hf", 0.12, 0.8785, 0.904], ["Hf", 0.9793, 0.2528, 0.5052], ["O", 0.3883, 0.433, 0.7188], ["O", 0.3294, 0.1821, 0.6131], ["N", 0.7486, 0.0672, 0.7325], ["O", 0.0161, 0.4051, 0.4707], ["O", 0.4249, 0.9614, 0.8807], ["Hf", 0.2013, 0.5926, 0.8388], ["N", 0.7641, 0.5305, 0.597], ["O", 0.3219, 0.6896, 0.5479], ["N", 0.1289, 0.6162, 0.9822], ["O", 0.1086, 0.5661, 0.5606], ["N", 0.2165, 0.7203, 0.7121], ["O", 0.6088, 0.1239, 0.9841], ["O", 0.6527, 0.2417, 0.5551], ["O", 0.084, 0.1943, 0.6319], ["Zn", 0.7773, 0.8843, 0.5071], ["O", 0.1099, 0.7062, 0.7956], ["Hf", 0.1457, 0.1413, 0.7562], ["N", 0.693, 0.9357, 0.8516], ["O", 0.4909, 0.0783, 0.7992], ["Hf", 0.9764, 0.0594, 0.8419], ["N", 0.4031, 0.9006, 0.6339], ["N", 0.6774, 0.5629, 0.6993], ["Hf", 0.598, 0.0147, 0.8984], ["N", 0.5154, 0.4553, 0.8765], ["Zn", 0.7921, 0.1257, 0.5769], ["O", 0.9893, 0.9192, 0.6807], ["Hf", 0.7424, 0.4318, 0.6583], ["N", 0.0045, 0.1845, 0.7134], ["O", 0.6901, 0.9934, 0.5468], ["O", 0.7706, 0.1868, 0.812], ["N", 0.7316, 0.6911, 0.8896], ["Zn", 0.3228, 0.3197, 0.5115], ["O", 0.7304, 0.8212, 0.6944], ["N", 0.6198, 0.1298, 0.4505], ["O", 0.3102, 0.7697, 0.4694], ["N", 0.1534, 0.0233, 0.8607], ["Hf", 0.608, 0.5829, 0.9172], ["Zn", 0.999, 0.9342, 0.5529], ["O", 0.1557, 0.4502, 0.6306], ["O", 0.49, 0.5769, 0.4732], ["O", 0.8787, 0.372, 0.9875], ["Hf", 0.8285, 0.8287, 0.9166], ["O", 0.3042, 0.2132, 0.8843], ["O", 0.3628, 0.8757, 0.9814], ["O", 0.1648, 0.965, 0.5714], ["N", 0.9511, 0.8851, 0.8724], ["Hf", 0.0638, 0.7492, 0.6736], ["Zn", 0.5769, 0.6227, 0.6042], ["Hf", 0.3597, 0.7487, 0.6678], ["O", 0.9307, 0.3982, 0.6534], ["O", 0.2873, 0.2198, 0.7935], ["O", 0.3049, 0.469, 0.9609], ["N", 0.9839, 0.2096, 0.8794], ["Hf", 0.6334, 0.3235, 0.8445], ["Zn", 0.7829, 0.6965, 0.6552], ["O", 0.1617, 0.2526, 0.5296], ["Zn", 0.4825, 0.4614, 0.669], ["Hf", 0.8573, 0.9093, 0.7284], ["Hf", 0.4872, 0.263, 0.5889], ["Hf", 0.9797, 0.4948, 0.5992], ["Hf", 0.1722, 0.1464, 0.5808], ["O", 0.6804, 0.767, 0.4723], ["O", 0.0471, 0.4915, 0.8245], ["N", 0.3909, 0.4177, 0.5629], ["Hf", 0.414, 0.2714, 0.7475], ["O", 0.5885, 0.6532, 0.7956], ["O", 0.4678, 0.9013, 0.547], ["N", 0.4882, 0.9411, 0.4686], ["N", 0.1762, 0.0043, 0.9484], ["O", 0.5646, 0.093, 0.6211], ["N", 0.3615, 0.3685, 0.4524], ["Hf", 0.1409, 0.1644, 0.913], ["O", 0.2371, 0.988, 0.7782], ["O", 0.4617, 0.2859, 0.9565], ["O", 0.9604, 0.1114, 0.5546], ["N", 0.7272, 0.9591, 0.9448], ["O", 0.8687, 0.4117, 0.7747], ["N", 0.5554, 0.3592, 0.7854], ["Hf", 0.658, 0.1618, 0.6768], ["Hf", 0.3294, 0.074, 0.8348], ["Hf", 0.9785, 0.5676, 0.7658], ["O", 0.9472, 0.7112, 0.7248], ["O", 0.9246, 0.3637, 0.5562], ["O", 0.6791, 0.7812, 0.6127], ["Hf", 0.4769, 0.7726, 0.4975], ["O", 0.7834, 0.4085, 0.8607], ["O", 0.0814, 0.2499, 0.9636], ["Zn", 0.7751, 0.6883, 0.5634], ["O", 0.5876, 0.1827, 0.8795], ["Zn", 0.4948, 0.52, 0.5307], ["N", 0.5859, 0.3357, 0.6408], ["O", 0.4658, 0.7726, 0.7188], ["Hf", 0.3749, 0.3719, 0.9106], ["O", 0.4818, 0.1516, 0.7045], ["O", 0.9484, 0.6548, 0.6363], ["O", 0.7993, 0.1086, 0.6378], ["O", 0.894, 0.8025, 0.5424], ["O", 0.3227, 0.5622, 0.7958], ["O", 0.421, 0.172, 0.5327], ["N", 0.1283, 0.6241, 0.4533], ["Zn", 0.3889, 0.7997, 0.9064], ["Zn", 0.7453, 0.3862, 0.5614], ["Zn", 0.9808, 0.8063, 0.8176], ["N", 0.7448, 0.305, 0.7066], ["Hf", 0.9371, 0.3463, 0.8373], ["O", 0.0126, 0.0893, 0.4694], ["Hf", 0.5662, 0.9196, 0.5992], ["O", 0.8107, 0.2625, 0.4769], ["O", 0.2404, 0.237, 0.7135], ["O", 0.6993, 0.5163, 0.9633], ["Hf", 0.6649, 0.0343, 0.7946], ["Zn", 0.9598, 0.0959, 0.661], ["O", 0.9815, 0.7918, 0.9524], ["N", 0.426, 0.5993, 0.6355], ["Zn", 0.2141, 0.8254, 0.7594], ["O", 0.0949, 0.4704, 0.7268], ["Hf", 0.5532, 0.0705, 0.5093], ["Hf", 0.6238, 0.7175, 0.7336], ["Zn", 0.6749, 0.4308, 0.7461], ["Zn", 0.4831, 0.511, 0.8123], ["Zn", 0.2641, 0.5549, 0.7347], ["Hf", 0.712, 0.7478, 0.8285], ["O", 0.7082, 0.8554, 0.7725], ["O", 0.9556, 0.9587, 0.7827], ["O", 0.2012, 0.7254, 0.6281], ["O", 0.8641, 0.8953, 0.4481], ["Hf", 0.0964, 0.332, 0.6791], ["Zn", 0.2008, 0.6043, 0.9281], ["Zn", 0.2939, 0.8464, 0.5823], ["Zn", 0.3944, 0.0687, 0.6563], ["O", 0.013, 0.2064, 0.7964]]}, "structure_after_r2scan": {"lattice_angstrom": [[10.88, 0.0, 0.0], [0.0, 10.88, 0.0], [0.0, 0.0, 31.797]], "sites_fractional": [["Si", 0.9746, 0.0015, 0.4293], ["Si", 0.2909, 0.2842, 0.4154], ["Si", 0.0402, 0.5088, 0.4341], ["Si", 0.232, 0.7257, 0.4289], ["Si", 0.537, 0.0162, 0.4244], ["Si", 0.7347, 0.2309, 0.4341], ["Si", 0.4628, 0.4866, 0.4323], ["Si", 0.7678, 0.7838, 0.428], ["Si", 0.1279, 0.3806, 0.3821], ["Si", 0.381, 0.1146, 0.3852], ["Si", 0.1218, 0.8787, 0.3908], ["Si", 0.3691, 0.6226, 0.3839], ["Si", 0.6253, 0.3826, 0.3936], ["Si", 0.8668, 0.1316, 0.3844], ["Si", 0.635, 0.878, 0.3801], ["Si", 0.8808, 0.6207, 0.3938], ["Si", 0.9997, 0.2502, 0.3422], ["Si", 0.2459, 0.9967, 0.3436], ["Si", 0.9993, 0.7493, 0.3459], ["Si", 0.2528, 0.5018, 0.3391], ["Si", 0.5047, 0.2572, 0.345], ["Si", 0.7549, 0.0049, 0.3392], ["Si", 0.4997, 0.7487, 0.3424], ["Si", 0.7506, 0.5025, 0.3465], ["Si", 0.125, 0.125, 0.2994], ["Si", 0.375, 0.375, 0.2994], ["Si", 0.125, 0.625, 0.2994], ["Si", 0.375, 0.875, 0.2994], ["Si", 0.625, 0.125, 0.2994], ["Si", 0.875, 0.375, 0.2994], ["Si", 0.625, 0.625, 0.2994], ["Si", 0.875, 0.875, 0.2994], ["Si", 0.0, 0.0, 0.2566], ["Si", 0.25, 0.25, 0.2566], ["Si", 0.0, 0.5, 0.2566], ["Si", 0.25, 0.75, 0.2566], ["Si", 0.5, 0.0, 0.2566], ["Si", 0.75, 0.25, 0.2566], ["Si", 0.5, 0.5, 0.2566], ["Si", 0.75, 0.75, 0.2566], ["Si", 0.125, 0.375, 0.2138], ["Si", 0.375, 0.125, 0.2138], ["Si", 0.125, 0.875, 0.2138], ["Si", 0.375, 0.625, 0.2138], ["Si", 0.625, 0.375, 0.2138], ["Si", 0.875, 0.125, 0.2138], ["Si", 0.625, 0.875, 0.2138], ["Si", 0.875, 0.625, 0.2138], ["Si", 0.0, 0.25, 0.1711], ["Si", 0.25, 0.0, 0.1711], ["Si", 0.0, 0.75, 0.1711], ["Si", 0.25, 0.5, 0.1711], ["Si", 0.5, 0.25, 0.1711], ["Si", 0.75, 0.0, 0.1711], ["Si", 0.5, 0.75, 0.1711], ["Si", 0.75, 0.5, 0.1711], ["Si", 0.125, 0.125, 0.1283], ["Si", 0.375, 0.375, 0.1283], ["Si", 0.125, 0.625, 0.1283], ["Si", 0.375, 0.875, 0.1283], ["Si", 0.625, 0.125, 0.1283], ["Si", 0.875, 0.375, 0.1283], ["Si", 0.625, 0.625, 0.1283], ["Si", 0.875, 0.875, 0.1283], ["Si", 0.998, 0.9993, 0.0832], ["Si", 0.2516, 0.2469, 0.0855], ["Si", 0.9989, 0.5046, 0.0867], ["Si", 0.2517, 0.7495, 0.0861], ["Si", 0.4962, 0.9995, 0.0836], ["Si", 0.7548, 0.2424, 0.085], ["Si", 0.5029, 0.4989, 0.085], ["Si", 0.7477, 0.7512, 0.0832], ["Si", 0.1268, 0.3783, 0.047], ["Si", 0.3654, 0.1207, 0.0387], ["Si", 0.1246, 0.8696, 0.0423], ["Si", 0.3787, 0.6271, 0.0431], ["Si", 0.6261, 0.3658, 0.044], ["Si", 0.8746, 0.12, 0.0366], ["Si", 0.6179, 0.8721, 0.0387], ["Si", 0.8761, 0.6255, 0.0407], ["Si", 0.991, 0.2782, 0.0028], ["Si", 0.2543, 0.9739, 0.9952], ["Si", 0.0303, 0.7218, 0.9986], ["Si", 0.2368, 0.5151, 0.0046], ["Si", 0.5151, 0.2292, 0.0001], ["Si", 0.7161, 0.0166, 0.9947], ["Si", 0.4699, 0.7668, 0.9945], ["Si", 0.7754, 0.4669, 0.0042], ["O", 0.5947, 0.6661, 0.5434], ["Hf", 0.2838, 0.5516, 0.5928], ["Zn", 0.1816, 0.6369, 0.5097], ["Hf", 0.8608, 0.2255, 0.7489], ["N", 0.235, 0.7358, 0.8854], ["O", 0.234, 0.4681, 0.8843], ["N", 0.502, 0.7108, 0.9448], ["O", 0.8669, 0.6767, 0.8038], ["Hf", 0.1236, 0.8785, 0.9039], ["Hf", 0.9844, 0.2515, 0.5037], ["O", 0.3947, 0.4284, 0.7193], ["O", 0.3364, 0.1799, 0.6118], ["N", 0.7545, 0.0705, 0.7321], ["O", 0.02, 0.4057, 0.4705], ["O", 0.4286, 0.9631, 0.8798], ["Hf", 0.2073, 0.5934, 0.8392], ["N", 0.7713, 0.5284, 0.5955], ["O", 0.3272, 0.6855, 0.5473], ["N", 0.1334, 0.6157, 0.9824], ["O", 0.1141, 0.5634, 0.5601], ["N", 0.2249, 0.7191, 0.7122], ["O", 0.6103, 0.1215, 0.9831], ["O", 0.6598, 0.2381, 0.5542], ["O", 0.0941, 0.1941, 0.6311], ["Zn", 0.7843, 0.8835, 0.5062], ["O", 0.1168, 0.706, 0.7955], ["Hf", 0.1497, 0.1397, 0.7565], ["N", 0.6924, 0.9397, 0.8504], ["O", 0.4947, 0.0874, 0.7973], ["Hf", 0.9795, 0.0599, 0.8418], ["N", 0.4096, 0.898, 0.6334], ["N", 0.6902, 0.5659, 0.6989], ["Hf", 0.6022, 0.0147, 0.8984], ["N", 0.5199, 0.4567, 0.8766], ["Zn", 0.7992, 0.1242, 0.5765], ["O", 0.0007, 0.9192, 0.6799], ["Hf", 0.7498, 0.4325, 0.6578], ["N", 0.0095, 0.1839, 0.7131], ["O", 0.6972, 0.991, 0.5467], ["O", 0.7778, 0.1862, 0.8116], ["N", 0.7339, 0.6943, 0.889], ["Zn", 0.3296, 0.3192, 0.5105], ["O", 0.7403, 0.8259, 0.6937], ["N", 0.6247, 0.1283, 0.4498], ["O", 0.3167, 0.7685, 0.4687], ["N", 0.1565, 0.0235, 0.8605], ["Hf", 0.6127, 0.585, 0.9173], ["Zn", 0.0066, 0.9319, 0.5524], ["O", 0.1628, 0.4467, 0.6298], ["O", 0.4976, 0.5763, 0.4725], ["O", 0.8821, 0.3729, 0.9871], ["Hf", 0.8343, 0.8267, 0.9173], ["O", 0.3083, 0.2144, 0.8843], ["O", 0.3657, 0.8747, 0.9808], ["O", 0.1726, 0.9626, 0.5707], ["N", 0.9527, 0.8855, 0.8722], ["Hf", 0.0717, 0.7479, 0.6735], ["Zn", 0.5856, 0.6163, 0.6038], ["Hf", 0.3674, 0.7451, 0.6671], ["O", 0.9375, 0.3941, 0.6525], ["O", 0.2893, 0.2206, 0.7939], ["O", 0.3098, 0.468, 0.9614], ["N", 0.9886, 0.21, 0.8793], ["Hf", 0.638, 0.3258, 0.845], ["Zn", 0.7924, 0.6998, 0.6552], ["O", 0.1679, 0.2496, 0.5282], ["Zn", 0.4839, 0.4535, 0.668], ["Hf", 0.8667, 0.9151, 0.7274], ["Hf", 0.4936, 0.2613, 0.5877], ["Hf", 0.9864, 0.4919, 0.5985], ["Hf", 0.1787, 0.1443, 0.5793], ["O", 0.6873, 0.7649, 0.4718], ["O", 0.0533, 0.4922, 0.8246], ["N", 0.3964, 0.4156, 0.5623], ["Hf", 0.4195, 0.2658, 0.7486], ["O", 0.5959, 0.6571, 0.7953], ["O", 0.4738, 0.8977, 0.5471], ["N", 0.4961, 0.9401, 0.4687], ["N", 0.1809, 0.0041, 0.948], ["O", 0.5711, 0.0904, 0.6205], ["N", 0.3677, 0.3689, 0.4513], ["Hf", 0.1448, 0.1653, 0.9134], ["O", 0.2447, 0.9873, 0.7783], ["O", 0.4672, 0.2865, 0.9562], ["O", 0.9674, 0.1091, 0.5541], ["N", 0.7335, 0.9583, 0.9446], ["O", 0.8756, 0.4137, 0.7743], ["N", 0.5624, 0.3601, 0.7855], ["Hf", 0.6648, 0.1621, 0.6762], ["Hf", 0.3327, 0.0756, 0.8354], ["Hf", 0.9854, 0.5689, 0.766], ["O", 0.955, 0.7123, 0.7247], ["O", 0.931, 0.3603, 0.5559], ["O", 0.6849, 0.7778, 0.6125], ["Hf", 0.4837, 0.7716, 0.4964], ["O", 0.7891, 0.4091, 0.8602], ["O", 0.0825, 0.2485, 0.9636], ["Zn", 0.7793, 0.6862, 0.562], ["O", 0.5931, 0.1821, 0.879], ["Zn", 0.4972, 0.5212, 0.5299], ["N", 0.5936, 0.3348, 0.6397], ["O", 0.4785, 0.7679, 0.7169], ["Hf", 0.3786, 0.3728, 0.9109], ["O", 0.4891, 0.1514, 0.7041], ["O", 0.956, 0.6516, 0.6366], ["O", 0.8062, 0.1086, 0.6375], ["O", 0.8991, 0.8019, 0.5422], ["O", 0.3293, 0.5635, 0.7964], ["O", 0.4282, 0.1703, 0.5319], ["N", 0.1326, 0.6237, 0.4526], ["Zn", 0.3916, 0.8032, 0.9085], ["Zn", 0.7521, 0.3845, 0.5593], ["Zn", 0.987, 0.8071, 0.8174], ["N", 0.7505, 0.3062, 0.7061], ["Hf", 0.9434, 0.3474, 0.8373], ["O", 0.0171, 0.0879, 0.4684], ["Hf", 0.5736, 0.9166, 0.5986], ["O", 0.8146, 0.2631, 0.4764], ["O", 0.246, 0.2339, 0.7136], ["O", 0.7053, 0.5177, 0.9627], ["Hf", 0.6683, 0.0378, 0.7939], ["Zn", 0.9693, 0.0964, 0.6595], ["O", 0.9866, 0.7897, 0.9523], ["N", 0.433, 0.595, 0.6348], ["Zn", 0.22, 0.8248, 0.7593], ["O", 0.1013, 0.4714, 0.7263], ["Hf", 0.5617, 0.0703, 0.5089], ["Hf", 0.6363, 0.7196, 0.7332], ["Zn", 0.6788, 0.4321, 0.7452], ["Zn", 0.4908, 0.513, 0.812], ["Zn", 0.2726, 0.5536, 0.735], ["Hf", 0.7182, 0.7516, 0.8284], ["O", 0.7195, 0.8592, 0.772], ["O", 0.9671, 0.9615, 0.7817], ["O", 0.2084, 0.7216, 0.6281], ["O", 0.8682, 0.895, 0.4472], ["Hf", 0.1036, 0.331, 0.6786], ["Zn", 0.2066, 0.6056, 0.9284], ["Zn", 0.3035, 0.8457, 0.581], ["Zn", 0.4021, 0.0668, 0.6553], ["O", 0.0195, 0.2087, 0.7964]]}, "definitions": "The barrier for holes is the channel's valence edge less the insulator's, and that for electrons is the insulator's conduction edge less the channel's. By our own rule, the glass's valence edge passes over one filled level for every 20 anions, which in oxides usually puts it 0.2 to 0.7 eV under the highest, and with nitrogen can put it further. Its conduction edge passes over up to as many empty levels that are spread over fewer than ten atoms.", "run_times": ["r²SCAN and HSE06 on the channel's crystal in our DFT code (8 atoms): 26 s on 16 vCPUs (Intel Xeon).", "melt, quench and vibrations of the glass with PET-MAD, 6 runs (115 atoms): 2,425 to 2,630 s each on 4 vCPUs (AMD EPYC).", "r²SCAN relaxation of the glass in our DFT code, 6 runs (115 atoms): 299 to 652 s each on 16 vCPUs (AMD EPYC, Intel Xeon).", "levels of the glass in our DFT code, once with HSE06 and twice with dielectric-dependent PBE0, 6 runs (115 atoms): 598 to 2,088 s each on 16 vCPUs (AMD EPYC, Intel Xeon).", "melt and quench of the insulator on the channel with PET-MAD, 10 runs (229 atoms): 528 to 1,390 s each on 16 vCPUs (AMD EPYC, Intel Xeon).", "r²SCAN relaxation of the stack in our DFT code, 10 runs (229 atoms): 184 to 527 s each on 16 vCPUs (AMD EPYC, Intel Xeon)."]}